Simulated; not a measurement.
{"formula": "Sr2CaWO6", "space_group": "P2_1/c", "property": "an insulator's quasiparticle gap, as photoemission measures it", "method": {"name": "G₀W₀, starting from the crystal as relaxed in r²SCAN", "program": "dft", "settings": {"start": "r²SCAN"}, "as_run": ["G₀W₀ from r²SCAN, by the DFT code, on the structure that r²SCAN relaxed in the DFT code, with the screening's full dependence on frequency and without spin–orbit coupling or phonons."], "by_quantity": ["band gap, least direct gap: G₀W₀ from r²SCAN"], "in_general": "One step of many-body perturbation theory corrects a starting functional's band edges for screened exchange and correlation. Excitons, phonons and spin–orbit coupling, which usually lower absorption edges, are left out. Started from r²SCAN it averaged 0.1 eV above 24 simple solids' measured gaps, and started from HSE06 0.3, scattering by 0.2. From r²SCAN, shallow filled d levels left gaps too narrow, by 1.4 eV in CuCl and 0.5 in ZnO, probably partly because our basis is incomplete. The DFT code calculates the quasiparticle levels. Our own scripts extrapolate them in plane waves and k-points, interpolate the corrections onto the crystal's denser bands, and for heavy atoms may estimate spin–orbit coupling from its effect in r²SCAN."}, "notes": ["G₀W₀ from r²SCAN, by the DFT code, on the structure that r²SCAN relaxed in the DFT code, with the screening's full dependence on frequency and without spin–orbit coupling or phonons."], "caution": "Some of these results are doubtful; see the notes after them.", "values": {"band_gap_by_G₀W₀_from_r²SCAN_in_eV": 5.25, "least_direct_gap_by_G₀W₀_from_r²SCAN_in_eV": 5.27, "excess_of_the_least_direct_gap_over_the_band_gap_by_G₀W₀_from_r²SCAN_in_eV": 0.02}, "structure": {"cell": {"a": 5.759, "b": 5.876, "c": 10.026, "beta": 125.22}, "sites": [["Sr", "4e", 0.2391, 0.0426, 0.7485], ["Ca", "2a", 0, 0, 0], ["W", "2d", 0.5, 0, 0.5], ["O", "4e", 0.1918, 0.1874, 0.4602], ["O", "4e", 0.2691, 0.7325, 0.4524], ["O", "4e", 0.3557, 0.0271, 0.2733]], "relaxed_in": "r²SCAN", "starting_structure": "a measured one from the Crystallography Open Database"}, "notes_on_the_results": {"notes": ["Band gap by G₀W₀: 5.25 eV, indirect, from the zone-boundary point k = (0, 0.5, 0.5) to Γ. The least direct gap is 5.27 eV, at Γ. Other k-points, in another valley or along a flat band, lie so near an edge in energy that whether the gap is direct is too close to tell. Taken at face value, the valence band is about as high at a point near k = (0.03, 0.37, 0.17) as at the zone-boundary point k = (0, 0.5, 0.5). Here k is in the reciprocal axes of the conventional cell.", "In r²SCAN, G₀W₀'s two edge states lie 3.61 eV apart. With bare exact exchange in place of r²SCAN's exchange and correlation they would lie 13.7 eV apart, so screening takes back 8.5 eV. The quasiparticles' weights Z are 0.75 at the top and 0.81 at the bottom.", "Convergence: 24 k-points, with the screening and the empty bands cut off at 100 eV, give an unconverged 5.04 eV. Extrapolating the mesh, from 8 and 24 points, changes that by 0.00 eV. Extrapolating the basis, by runs with harder PAW files and cutoffs of up to 260 eV on a coarser mesh, and by a remainder that is fitted to higher cutoffs in small cells, changes it by +0.20 eV. An edge lies between the mesh's points, where the correction is interpolated. The numerical error is about ±0.07 eV, mostly from the basis.", "Spin–orbit coupling narrows r²SCAN's gap by 0.05 eV, and with its effect on each edge G₀W₀ would give about 5.20 eV."], "on_the_method": {"caveats": ["An edge lies between the mesh's points, where the correction is interpolated. The numerical error is about ±0.07 eV, mostly from the basis."], "uncertainty_of_the_calculation": {"band gap": "0.07 eV"}}}, "run_times": {"this_calculation": ["G₀W₀@r²SCAN quasiparticle energies with their ground state, 4 runs (20 atoms): from 10 s (2 k-points, 709 bands, 100 eV screening cutoff) to 40 s (2 k-points, 1,428 bands, 165 eV screening cutoff) on 4 vCPUs (AMD EPYC), summing to 99 s.", "G₀W₀@r²SCAN quasiparticle energies with their ground state, 2 runs (20 atoms): 28 s (24 k-points, 709 bands, 100 eV screening cutoff) and 44 s (2 k-points, 2,733 bands, 260 eV screening cutoff) on 16 vCPUs (AMD EPYC).", "r²SCAN single point with band energies, 2 runs (20 atoms, 36 k-points): 8 s (bands at 1 k-point) and 9 s (bands at 8 k-points) on 4 vCPUs (AMD EPYC).", "r²SCAN+SOC single point with band energies (20 atoms, 36 k-points, with a search for the band edges over many further k-points): 18 s on 16 vCPUs (AMD EPYC).", "Together these used 32 vCPU-minutes."]}}